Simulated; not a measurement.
{"formula": "BaNbF7", "space_group": "P2_1/m", "property": "surface energy and band edges", "of": {"face": "(0 1 0)", "termination": "F, with F at 0.33 Å and BaNbF3 at 1.60 Å beneath it as cut"}, "method": {"name": "r²SCAN on a slab, with HSE06 for the band edges that are marked so", "program": "dft", "known_error": "In our tests on ten faces, ionisation energies were on average 0.4 eV off in HSE06 and 0.8 in r²SCAN, and up to 1.1 and 1.7 too low (MgO), and seven faces' affinities 0.3 and 0.4 eV off on average, and up to 0.9 and 1.2; the surface energy is untested."}, "notes": ["The band edges are the crystal's own, and leave out the face's states in the gap.", "The cut breaks 11.5 Ba–F (2.74 to 2.75 Å) bonds per nm², for the two new faces together.", "The slab is bare and stoichiometric. A learned potential (PET-OMat) chose its cut and starting positions, from which r²SCAN relaxed it, with its middle held. A reconstruction may have been missed.", "The remaining notes are on the crystal's structure and ground state.", "The gap of a halide in r²SCAN is typically 25 to 35% too narrow, by our tests."], "caution": "The crystal's structure or ground state is in some doubt; see the notes after the results.", "structure": {"cell": {"a": 4.989, "b": 7.508, "c": 7.003, "beta": 94.12}, "sites": [["Ba", "2e", 0.0343, 0.25, 0.313], ["Nb", "2e", 0.4566, 0.25, 0.7832], ["F", "2e", 0.1582, 0.25, 0.9426], ["F", "2e", 0.5787, 0.25, 0.5182], ["F", "2e", 0.6254, 0.25, 0.0447], ["F", "4f", 0.1967, 0.0797, 0.6466], ["F", "4f", 0.3336, 0.5364, 0.2112]], "relaxed_in": "r²SCAN", "starting_structure": "a guess, made by putting other elements into a known structure and scaling its cell", "slab": {"atoms": 54, "thickness_A": 22.5, "surface_cell": {"a": 4.99, "b": 7.0, "gamma": 94.1}}}, "values": {"surface_energy_J_per_m2": 0.3, "ionisation_energy_eV": 9.51, "electron_affinity_eV": 4.07, "ionisation_energy_hse06_eV": 10.68, "electron_affinity_hse06_eV": 3.72, "gap_at_face_eV": 5.18, "filled_surface_states_above_valence_top_eV": 0.26, "tensile_surface_stress_averaged_over_directions_N_per_m": 0.8, "outer_atoms_move_out_from_slab_middle_A": {"F": 0.07}}, "ground_state": {"method": "r²SCAN", "program": "dft", "energy_above_hull_meV_per_atom": 8, "magnetic_order": "none"}, "notes_on_the_results": {"notes": ["The remaining notes are on the crystal's structure and ground state.", "The crystal lies 8 meV per atom above another structure of this formula, one built by analogy with a form of BaTaF₇, in space group Pa-3."]}, "run_times": {"this_property": ["The learned potential PET-OMat, first guess at the structure, which DFT may not use (18 atoms): 17 s on 4 vCPUs (AMD EPYC).", "The learned potential PET-OMat, screening and relaxations of candidate slabs, 4 runs (at most 128 atoms): from 1.7 min (1 face) to 11 min (15 faces) on 16 vCPUs, summing to 17 min.", "r²SCAN relaxation in a fixed cell, 8 runs (cell with vacuum): from 22 s (36 atoms, 12 k-points, 7 steps) to 52 s (90 atoms, 6 k-points, 7 steps) on 16 vCPUs, summing to 4.3 min.", "r²SCAN single point, 9 runs (cell with vacuum): from 11 s (36 atoms, 15 k-points) to 31 s (90 atoms, 9 k-points) on 16 vCPUs (AMD EPYC), summing to 2.6 min.", "r²SCAN single point, 6 runs: from 15 s (18 atoms, 54 k-points) to 47 s (54 atoms, 4 k-points, cell with vacuum) on 4 vCPUs (AMD EPYC), summing to 2.4 min.", "r²SCAN single point with band energies, 4 runs (cell with vacuum): from 35 s (54 atoms, 15 k-points, bands at 22 k-points) to 72 s (90 atoms, 9 k-points, bands at 16 k-points) on 16 vCPUs (AMD EPYC), summing to 3.5 min.", "r²SCAN single point with band energies, 2 runs (18 atoms, bands at 1 k-point): 8 s (24 k-points) and 9 s (36 k-points) on 4 vCPUs (AMD EPYC).", "HSE06 single point with band energies (18 atoms, 24 k-points, bands at 3 k-points): 15 s on 16 vCPUs (AMD EPYC).", "HSE06 single point, 4 runs (cell with vacuum): from 30 s (36 atoms, 6 k-points) to 73 s (54 atoms, 4 k-points) on 16 vCPUs (AMD EPYC), summing to 3.1 min.", "Together these used 8.5 vCPU-hours.", "These runs were for 4 cuts of its faces together."]}}